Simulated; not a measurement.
{"formula": "Y3RuIn3Ge2", "space_group": "P-62m", "property": "relaxed structure and formation energy", "method": {"name": "r²SCAN", "program": "dft", "known_error": "On alloys and other crystals with few anions or none in our tests, it missed measured formation enthalpies by 0.05 eV per atom and volumes by 1.5% on average. Its competing phases and elements may have used any of our builds. Put on one zero, their energies agreed within 0.13 meV per atom in nine of ten, but about one magnetic run in fifty ended in another state."}, "notes": ["A learned potential took the relaxation's first steps, and DFT finished it. No distortion of lower symmetry was looked for, except any that an order of spins or orbitals brings, so the crystal may be unstable against one.", "The hull is built from a list of measured and predicted phases of these elements, in the same method. Most of those were relaxed by a learned potential and then loosely by DFT, which in a few left the potential's cell as it was.", "In our tests the cohesive energies of 22 transition metals missed by 0.4 eV per atom on average, and a compound carries its elements' errors in proportion.", "The states at the Fermi level are averaged over about 0.1 eV.", "Our list of phases has no other structure of this formula, so none was compared."], "structure": {"cell": {"a": 7.3, "c": 4.313}, "sites": [["Y", "3f", 0.4069, 0, 0], ["Ru", "1a", 0, 0, 0], ["In", "3g", 0.7593, 0, 0.5], ["Ge", "2d", "1/3", "2/3", 0.5]], "relaxed_in": "r²SCAN", "before_relaxation": {"source": "a calculated one from the Alexandria database", "space_group": "P-62m", "cell": {"a": 7.334, "c": 4.329}, "sites": [["Y", "3f", 0.4082, 0, 0], ["Ru", "1a", 0, 0, 0], ["In", "3g", 0.7579, 0, 0.5], ["Ge", "2d", "1/3", "2/3", 0.5]]}}, "values": {"formation_energy_eV_per_atom": -0.733, "energy_above_hull_meV_per_atom": 0, "cohesive_energy_eV_per_atom": 4.47, "band_gap_eV": 0.0, "states_at_fermi_level_per_eV_per_atom": 0.28, "unenhanced_sommerfeld_coefficient_mJ_per_K2_per_mol_of_atoms": 0.65, "density_g_per_cm3": 7.15, "volume_Å3_per_atom": 22.11, "magnetic_order": "none", "dimensions_of_bonding": 3, "is_polar": false, "nearest_neighbours_Å": {"Ru–In": 2.78, "In–Ge": 2.83, "Y–Ru": 2.97}, "neighbours": {"Y": "1 Ru at 2.97 Å, 4 Ge at 3.09 Å and 6 In (2 at 3.36 and 4 at 3.37 Å)", "Ru": "6 In at 2.78 Å and 3 Y at 2.97 Å", "In": "2 Ru at 2.78 Å, 2 Ge at 2.83 Å, 2 In at 3.04 Å and 6 Y (2 at 3.36 and 4 at 3.37 Å)", "Ge": "3 In at 2.83 Å and 6 Y at 3.09 Å"}, "shortest_distances_of_other_pairs_Å": {"Y–Y": 3.84}, "lowest_mixture_of_other_formulas": [{"formula": "YIn3", "space_group": "Pm-3m", "share_of_atoms": 0.444, "formation_energy_eV_per_atom": -0.528, "structure_is_from": "the Materials Project"}, {"formula": "Y3RuGe3", "space_group": "C2/m", "share_of_atoms": 0.389, "formation_energy_eV_per_atom": -0.909, "structure_is_from": "Alexandria"}, {"formula": "YRuGe", "space_group": "I4/mmm", "share_of_atoms": 0.167, "formation_energy_eV_per_atom": -0.809, "structure_is_from": "OQMD"}], "energy_above_that_mixture_meV_per_atom": -10}, "notes_on_the_results": {"notes": ["The formation energy is relative to hcp Y (ferromagnetic in r²SCAN, unlike the real metal; the moments lower that metal by about 40 meV per Y atom), hcp Ru, tetragonal In and diamond Ge.", "The relaxed crystal is itself among the listed phases, one from Alexandria.", "No lower state came from starting with parallel spins.", "It has no gap, as the valence and conduction bands overlap, by at least 0.64 eV."]}, "run_times": {"relaxation_and_ground_state": ["The learned potential PET-MAD, first guess at the structure, which DFT may not use (9 atoms): 14 s on 4 vCPUs (AMD EPYC).", "r²SCAN single point, 5 runs (9 atoms): from 9 s (200 k-points, light settings) to 22 s (588 k-points) on 4 vCPUs (AMD EPYC), summing to 88 s.", "r²SCAN relaxation (9 atoms, 225 k-points, 5 steps): 22 s on 4 vCPUs (AMD EPYC).", "r²SCAN single point with band energies, 2 runs (9 atoms, 324 k-points): 11 s (bands at 116 k-points) and 19 s (bands at 322 k-points) on 16 vCPUs (AMD EPYC).", "r²SCAN single point with band energies, 2 runs (9 atoms, 324 k-points): 21 s (bands at 25 k-points) and 21 s (bands at 36 k-points) on 4 vCPUs (AMD EPYC).", "Together these used 19 vCPU-minutes."]}}